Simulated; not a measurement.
{"material": "amorphous SiO₂/largely crystalline HfO₂ with an oxide layer of 75% Ba and 25% Y", "family": "dipole layers between amorphous silica and largely crystalline hafnia", "design": {"dopant": "Ba", "codopant": "Y", "share": 25}, "added_cations_1e14_per_cm2": {"Ba": 5.44, "Y": 1.81}, "method": "Learned potentials made this structure. NEP89 quenched the two films, and PET-MAD relaxed them, and then, with every mass set to 25 u, melted the middle of the stack at 5000 K, held it at 3200 K for 4.5 ps, cooled it to 1400 K in 9 ps and then to 100 K, and relaxed it. r²SCAN at 500 eV (PAW, Γ point, dipole correction) then relaxed it for up to 12 steps, towards 0.12 eV/Å. Atoms tagged 0 stayed where the potentials put them, and those tagged 2 moved as one body. The undoped stacks' and crystalline oxides' values were calculated beforehand in the DFT code, with the same PAW files. A threshold shift is the vacuum step of a blank, which is the same stack with a layer of HfO₂, less this stack's.", "check_against_measurements": "This method missed its check: for six elements, differences between mean shifts were 0.32 V off, where 0.25 was allowed and predicting no change gives 0.44. That supports a large change's direction, and not its size. The other quantities are unchecked. No measured shift was compared for Ba. Measured with Y alone, in other stacks: −0.14 V for 0.1 nm of its oxide, and −0.22 V for 0.7 nm (Zheng et al., IEEE Transactions on Electron Devices, 2022).", "limits": "There is no silicon channel, gate metal or fixed charge, and the layer was put at the interface by hand. The potentials have no explicit long-range electrostatics. PET-MAD's energies favour large dipoles more than r²SCAN's do, so it probably exaggerates differences between layers. The slab's free faces can set its gap. The melt's height is fixed by an assumed volume for each oxide, which the added thickness mostly repeats.", "note": "This is one small glass. Its step scatters from glass to glass by 0.6 to 1.2 V, depending on the layer, so only the mean of many is a prediction. A state's shares are as the DFT code divides it among the atoms, and another division would give other shares.", "zero_of_the_shifts": "The blank only adds HfO₂ to HfO₂, which should shift nothing, yet its vacuum step lies 0.26 ± 0.05 V from that of the stack with no layer, for an unknown cause. So the zero of these shifts is unsure by about that much, and those from the blank were mostly more negative than the measured ones.", "threshold_shift_of_all_cells_V": {"mean": -1.22, "standard_error": 0.086, "cells": 128, "mean_from_the_stack_with_no_layer": -0.955}, "r2SCAN": {"vacuum_step_hafnia_less_silica_eV": -1.119, "slab_gap_eV": 3.736, "highest_filled_state_shares": {"Si": 0.04, "O": 0.94, "Hf": 0.0, "Ba": 0.01, "Y": 0.0}, "lowest_empty_state_shares": {"Si": 0.0, "O": 0.4, "Hf": 0.6, "Ba": 0.0, "Y": 0.0}, "threshold_shift_V": -0.794, "largest_force_left_eV_per_angstrom": 0.568, "dopants": {"Ba": {"effective_coordination_number": 6.05, "oxygen_bond_angstrom": 2.737, "share_of_its_oxygens_on_Si": 0.66, "share_of_its_oxygens_on_Hf": 0.41}, "Y": {"effective_coordination_number": 5.07, "oxygen_bond_angstrom": 2.246, "share_of_its_oxygens_on_Si": 0.1, "share_of_its_oxygens_on_Hf": 0.9}}, "Si_O_Si_bridges": 43, "oxygens_on_one_Si": 10, "O_O_bonds": 0}, "structure_from_the_learned_potentials": {"cell_angstrom": [10.5, 10.5, 30.0], "elements": "Si Si O O O O Si Si O Si Si Si O O Si O O O O O Si Si Si O Si Si O O Si Si O Si O O O O O Si Si O O O O O O O O O O O Si O Si O O O Si O O O Si O O O O O O O O Si Si O O O O O O O O Hf Hf O Hf Hf O O Hf O O Hf Hf O O O Hf O O O O O O O Hf O O Hf Hf Hf Hf O O Hf Hf O O O Hf Hf O O O O O O Hf O O Hf Hf O O O O Hf O O Hf O O O Hf O Hf O Ba Ba Ba Ba O O O O O O Ba O O O Ba Y Y", "tags": "01010001011101111101010101100000111011110001101110110101101000011001101012222211222222211221121212121111111222211221222111212212121221111122111111111111111111111", "positions_angstrom": [[0.085, 1.847, 6.532], [1.006, 8.036, 9.604], [5.733, 1.923, 9.194], [6.162, 9.172, 11.828], [9.48, 2.924, 5.9], [9.494, 8.159, 6.472], [8.336, 3.964, 6.527], [10.253, 5.416, 13.707], [6.788, 7.422, 6.242], [4.637, 8.939, 11.32], [6.863, 2.295, 10.254], [6.786, 9.341, 13.31], [6.843, 3.628, 5.953], [3.398, 5.422, 13.383], [4.669, 6.415, 12.954], [3.08, 6.039, 16.081], [5.393, 5.686, 11.66], [10.021, 6.828, 12.985], [8.656, 5.58, 6.423], [10.203, 9.442, 13.235], [0.212, 9.227, 6.823], [0.005, 2.938, 11.772], [4.4, 2.756, 8.799], [8.905, 8.393, 11.07], [8.275, 7.118, 6.904], [8.811, 7.17, 9.998], [3.978, 7.746, 12.272], [4.267, 8.167, 5.46], [3.259, 9.254, 6.21], [3.869, 7.798, 8.579], [1.657, 8.867, 6.099], [5.261, 3.991, 6.214], [7.735, 2.533, 14.323], [8.004, 6.051, 10.831], [1.062, 5.553, 14.647], [4.216, 2.88, 5.589], [5.573, 6.744, 14.174], [7.827, 1.684, 12.928], [6.884, 5.103, 11.468], [3.589, 3.029, 10.122], [1.594, 2.156, 5.982], [10.28, 0.24, 6.336], [2.362, 7.375, 9.007], [4.76, 8.226, 9.851], [5.645, 9.638, 14.402], [8.092, 7.309, 8.524], [8.268, 1.692, 9.689], [3.776, 10.269, 11.511], [6.832, 3.895, 10.405], [3.715, 9.208, 7.781], [7.623, 4.193, 14.489], [1.309, 8.85, 10.909], [5.203, 6.975, 6.139], [0.039, 4.31, 12.6], [8.313, 3.641, 8.108], [9.258, 2.033, 12.309], [9.297, 8.273, 12.68], [0.012, 2.103, 8.133], [10.372, 6.856, 9.63], [4.516, 6.73, 7.579], [3.172, 1.799, 6.26], [5.078, 5.465, 5.514], [3.427, 1.845, 7.87], [1.338, 2.099, 11.944], [10.131, 3.389, 10.234], [3.462, 0.288, 5.703], [4.916, 3.97, 7.826], [9.068, 4.938, 14.735], [6.624, 1.828, 11.816], [9.313, 2.744, 9.001], [2.662, 5.15, 14.846], [0.502, 9.185, 8.441], [6.65, 4.379, 15.731], [4.345, 4.329, 22.727], [1.868, 2.574, 24.485], [4.677, 6.079, 24.539], [9.927, 2.572, 24.539], [1.868, 6.076, 24.485], [4.243, 9.12, 16.742], [9.862, 8.077, 20.377], [3.234, 9.576, 23.012], [7.117, 9.578, 24.483], [5.822, 7.825, 24.113], [0.571, 4.321, 24.114], [4.345, 0.827, 22.728], [1.817, 7.827, 22.526], [0.57, 7.823, 24.113], [1.029, 8.804, 16.06], [7.726, 10.025, 16.401], [0.573, 0.822, 24.114], [8.485, 9.575, 23.012], [9.805, 4.546, 19.548], [4.691, 7.636, 20.097], [9.597, 0.824, 22.727], [1.011, 4.642, 20.566], [7.067, 7.822, 22.526], [2.811, 3.542, 15.064], [1.868, 9.574, 24.485], [6.661, 8.44, 18.416], [7.119, 6.078, 24.486], [5.871, 3.323, 19.83], [3.204, 9.745, 20.928], [3.954, 4.084, 19.788], [6.464, 5.716, 19.207], [4.109, 3.473, 17.867], [2.749, 7.814, 20.347], [7.786, 4.389, 20.035], [3.234, 6.078, 23.012], [5.82, 0.825, 24.114], [4.676, 9.575, 24.538], [7.115, 2.574, 24.484], [2.386, 9.632, 17.15], [5.72, 10.301, 16.275], [9.928, 6.073, 24.536], [1.817, 4.326, 22.529], [2.294, 0.701, 15.732], [8.484, 2.572, 23.013], [8.484, 6.073, 23.011], [4.674, 2.579, 24.54], [0.599, 9.609, 20.484], [3.348, 2.492, 20.829], [8.124, 9.296, 20.65], [9.595, 4.321, 22.728], [8.144, 2.538, 20.912], [3.234, 2.578, 23.012], [7.067, 0.825, 22.527], [0.789, 6.657, 20.34], [5.819, 4.327, 24.115], [10.013, 2.619, 18.556], [7.065, 4.327, 22.529], [8.378, 6.324, 20.887], [1.817, 0.828, 22.527], [9.596, 7.824, 22.724], [6.598, 7.507, 20.127], [9.603, 0.726, 18.232], [3.145, 5.746, 20.901], [8.14, 9.835, 18.341], [0.634, 2.413, 20.282], [4.346, 7.827, 22.725], [9.927, 9.573, 24.538], [1.783, 0.719, 20.36], [9.428, 8.207, 18.503], [2.67, 2.368, 16.722], [2.256, 8.127, 18.514], [9.973, 0.38, 15.329], [0.664, 6.446, 17.244], [2.113, 9.057, 13.487], [5.469, 6.681, 16.663], [2.368, 0.82, 18.419], [8.141, 3.364, 18.229], [6.523, 0.761, 18.497], [7.885, 8.173, 13.516], [4.951, 1.575, 16.155], [0.725, 2.848, 17.02], [1.953, 0.672, 9.913], [2.075, 4.403, 19.004], [7.759, 0.169, 13.394], [7.284, 4.567, 12.939], [3.788, 2.62, 12.604], [6.168, 2.918, 17.391], [6.271, 1.364, 20.544]]}, "structure_after_r2SCAN": {"cell_angstrom": [10.5, 10.5, 30.0], "elements": "Si Si O O O O Si Si O Si Si Si O O Si O O O O O Si Si Si O Si Si O O Si Si O Si O O O O O Si Si O O O O O O O O O O O Si O Si O O O Si O O O Si O O O O O O O O Si Si O O O O O O O O Hf Hf O Hf Hf O O Hf O O Hf Hf O O O Hf O O O O O O O Hf O O Hf Hf Hf Hf O O Hf Hf O O O Hf Hf O O O O O O Hf O O Hf Hf O O O O Hf O O Hf O O O Hf O Hf O Ba Ba Ba Ba O O O O O O Ba O O O Ba Y Y", "tags": "01010001011101111101010101100000111011110001101110110101101000011001101012222211222222211221121212121111111222211221222111212212121221111122111111111111111111111", "positions_angstrom": [[0.085, 1.847, 6.532], [1.012, 8.05, 9.587], [5.733, 1.923, 9.194], [6.153, 9.349, 11.787], [9.48, 2.924, 5.9], [9.494, 8.159, 6.472], [8.336, 3.964, 6.527], [10.191, 5.721, 13.517], [6.788, 7.422, 6.242], [4.638, 9.052, 11.279], [6.854, 2.359, 10.228], [6.796, 9.452, 13.267], [6.843, 3.628, 5.953], [3.332, 5.522, 13.197], [4.658, 6.41, 12.702], [3.054, 6.697, 15.651], [5.302, 5.688, 11.371], [10.162, 7.14, 12.744], [8.656, 5.58, 6.423], [10.202, 9.785, 12.988], [0.212, 9.227, 6.823], [-0.056, 3.075, 11.79], [4.4, 2.756, 8.799], [8.89, 8.585, 10.882], [8.275, 7.118, 6.904], [8.818, 7.24, 9.972], [4.022, 7.816, 12.188], [4.267, 8.167, 5.46], [3.259, 9.254, 6.21], [3.869, 7.798, 8.579], [1.657, 8.867, 6.099], [5.261, 3.991, 6.214], [7.812, 2.827, 14.321], [7.988, 6.19, 10.868], [0.986, 5.867, 14.481], [4.216, 2.88, 5.589], [5.711, 6.588, 13.835], [7.731, 1.915, 12.95], [6.835, 5.173, 11.312], [3.614, 3.008, 10.148], [1.594, 2.156, 5.982], [10.28, 0.24, 6.336], [2.362, 7.375, 9.007], [4.767, 8.303, 9.826], [5.695, 9.364, 14.44], [8.092, 7.309, 8.524], [8.266, 1.713, 9.711], [3.735, 10.343, 11.535], [6.917, 3.969, 10.254], [3.715, 9.208, 7.781], [7.559, 4.487, 14.352], [1.321, 8.855, 10.894], [5.203, 6.975, 6.139], [-0.089, 4.511, 12.503], [8.313, 3.641, 8.108], [9.18, 2.169, 12.308], [9.348, 8.557, 12.468], [0.012, 2.103, 8.133], [10.374, 6.874, 9.65], [4.516, 6.73, 7.579], [3.172, 1.799, 6.26], [5.078, 5.465, 5.514], [3.427, 1.845, 7.87], [1.26, 2.245, 12.087], [10.156, 3.407, 10.211], [3.462, 0.288, 5.703], [4.916, 3.97, 7.826], [8.933, 5.385, 14.498], [6.555, 2.014, 11.812], [9.313, 2.744, 9.001], [2.595, 5.52, 14.687], [0.502, 9.185, 8.441], [6.618, 4.711, 15.612], [4.211, 4.882, 22.587], [1.735, 3.126, 24.345], [4.544, 6.631, 24.398], [9.794, 3.124, 24.399], [1.735, 6.629, 24.345], [4.217, 9.692, 16.704], [9.73, 8.418, 20.266], [3.101, 10.128, 22.872], [6.984, 10.13, 24.343], [5.689, 8.377, 23.973], [0.437, 4.873, 23.974], [4.211, 1.379, 22.588], [1.684, 8.379, 22.386], [0.436, 8.375, 23.973], [1.059, 9.353, 15.88], [7.866, 10.235, 16.142], [0.44, 1.374, 23.974], [8.352, 10.127, 22.871], [9.695, 5.031, 19.488], [4.545, 8.466, 19.859], [9.464, 1.376, 22.587], [1.08, 4.997, 20.329], [6.934, 8.375, 22.386], [2.689, 4.02, 15.242], [1.735, 10.126, 24.345], [6.81, 8.442, 18.226], [6.985, 6.63, 24.346], [5.804, 3.454, 19.861], [2.944, 10.274, 20.815], [4.098, 4.603, 19.67], [5.843, 6.009, 19.628], [4.098, 3.719, 17.796], [2.607, 8.334, 20.208], [7.528, 4.866, 20.02], [3.1, 6.63, 22.872], [5.686, 1.377, 23.974], [4.543, 10.127, 24.398], [6.982, 3.126, 24.343], [2.367, 10.198, 17.037], [5.814, 10.67, 16.065], [9.794, 6.625, 24.396], [1.684, 4.878, 22.388], [2.234, 1.385, 15.822], [8.35, 3.124, 22.873], [8.351, 6.625, 22.871], [4.541, 3.131, 24.4], [0.296, 10.071, 20.478], [3.002, 3.333, 20.76], [7.837, 9.759, 20.395], [9.461, 4.873, 22.588], [8.283, 3.101, 20.762], [3.101, 3.13, 22.871], [6.934, 1.377, 22.387], [0.688, 7.086, 20.2], [5.686, 4.879, 23.975], [9.641, 3.127, 18.636], [6.931, 4.879, 22.389], [8.183, 6.836, 20.714], [1.684, 1.38, 22.387], [9.462, 8.376, 22.584], [6.369, 7.999, 20.069], [8.952, 1.253, 18.66], [3.081, 6.311, 20.73], [8.105, 9.988, 18.043], [0.495, 2.92, 20.142], [4.212, 8.379, 22.585], [9.794, 10.125, 24.398], [1.495, 1.14, 20.31], [9.545, 8.629, 18.343], [2.292, 2.981, 16.974], [2.068, 8.708, 18.407], [10.085, 0.843, 14.971], [0.68, 6.924, 17.126], [1.992, 8.765, 13.45], [5.5, 7.168, 16.204], [2.136, 1.301, 18.402], [7.818, 3.95, 18.193], [6.333, 0.928, 17.991], [7.997, 8.379, 13.367], [5.328, 1.912, 15.476], [0.329, 3.273, 17.072], [1.892, 0.767, 10.015], [2.117, 4.933, 18.682], [7.561, 0.414, 13.473], [7.164, 4.581, 12.776], [3.723, 2.644, 12.778], [6.042, 3.19, 17.101], [6.896, 1.554, 20.114]]}, "run_times": ["melt and quench of 2 cells with the learned potential PET-MAD, 64 runs (161 atoms): 1,936 to 6,638 s each on 4 vCPUs (AMD EPYC, Intel Xeon).", "r²SCAN relaxation, 128 runs (161 atoms): 107 to 960 s each on 16 vCPUs (AMD EPYC, Intel Xeon).", "HSE06 single point, 4 runs (161 atoms): 423 to 945 s each on 16 vCPUs (AMD EPYC, Intel Xeon)."]}